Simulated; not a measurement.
{"formula": "Cu5Zn2Al2", "space_group": "C2/m", "property": "optical response and colour of a metal", "method": {"name": "r²SCAN", "program": "dft", "known_error": "In our tests on 21 metals, its reflectance near 633 nm missed the measured one by 4 percentage points in the median, but by 19 to 28 in copper, TiN and AuAl₂, and in an earlier test by 38 in VN."}, "notes": ["The spectrum is that of independent particles, without local fields or spin–orbit coupling. The free electrons' damping isn't calculated, but taken as 0.1 eV. The transitions between bands are smeared by 0.1 eV, and their lifetimes, which would smooth peaks and dips, are left out.", "A reflectance is a flat surface's at normal incidence, and the colour is that of its mirror reflection in daylight. They and ε are means over polarisations. The film is free-standing and has that mean ε, and the sunlight is AM1.5G. The sphere is far smaller than the wavelength, and a value for a range is a mean over photon energy.", "r²SCAN puts the filled d bands of Cu too high, so any transitions from them begin too low, in a true metal by some tenths of an eV.", "The lowest plasmon is taken as the first energy at which ε₁ rises through zero with an ε₂ under 2, or under 5 if that zero is sharp. The strongest peak of energy loss can lie far higher. Over 8 eV ε₁ often grazes zero, so the plasmon can be many eV wide, and another zero could have counted. Its energy hasn't been tested against measurement."], "caution": "The crystal's structure or ground state is in some doubt; see the notes after the results.", "structure": {"cell": {"a": 8.685, "b": 3.38, "c": 8.112, "beta": 109.12}, "sites": [["Cu", "2a", 0, 0, 0], ["Cu", "4i", 0.3296, 0, 0.4447], ["Cu", "4i", 0.3375, 0, 0.1101], ["Zn", "4i", 0.0026, 0, 0.664], ["Al", "4i", 0.3302, 0, 0.7848]], "relaxed_in": "r²SCAN", "starting_structure": "a calculated one from the Alexandria database"}, "values": {"unscreened_plasma_energy_of_free_electrons_eV": 7.84, "least_unscreened_plasma_energy_over_polarisations_eV": 6.78, "polarisation_of_plasmon_and_onset": "in the direction in which the crystal conducts best", "lowest_plasmon_eV": 15.23, "interband_onset_eV": null, "reflectance_percent": {"450 nm": 60, "550 nm": 60, "633 nm": 62, "650 nm": 62}, "permittivity_at_633_nm": {"ε1": -8.2, "ε2": 18}, "interband_ε2": {"0.5 eV": 43, "0.75 eV": 38, "1 eV": 18, "1.25 eV": 13, "1.5 eV": 11, "2 eV": 17, "3 eV": 12, "5 eV": 6.7}, "plasmonic_quality_−ε1/ε2_at_633_nm": 0.45, "colour_CIELAB": {"L*": 82, "a*": 1, "b*": 1, "C*": 2}, "sunlight_absorbed_by_an_opaque_piece_percent": 28, "daylight_through_a_10_nm_film_percent": 24, "width_of_hyperbolic_range_eV": 0.0, "absorption_of_a_small_sphere_in_water_um2_per_um3": {"400 to 700 nm": 16, "700 to 1350 nm": 4.1}, "mean_interband_ε2_from_800_to_2500_nm": 24}, "ground_state": {"method": "r²SCAN", "program": "dft", "energy_above_hull_meV_per_atom": 32, "magnetic_order": "none"}, "notes_on_the_results": {"notes": ["The free electrons' plasma energy is 7.84 eV (8.5 at 52° from a, 8.2 along b and 6.8 at 33° from c). The plasmon is given for light polarised in the direction in which the crystal conducts best. With the transitions between bands, the lowest plasmon lies at 15.23 eV, where that polarisation's ε₁ rises through zero and ε₂, with the free electrons' part, is 0.95.", "Up to 8 eV, the mean ε₂ of the transitions between bands has a local peak of 17 at 2.0 eV. For light polarised in the direction in which the crystal conducts best, the ε₂ of the transitions between bands is already over 1 at 0.3 eV, the lowest energy that is looked at, so no onset is given. A clear window, in which it stays under 1 just above the plasmon, is looked for only where the plasmon lies under 5 eV.", "At 633 nm, depending on the polarisation, the reflectance runs from 58 to 65%, a contrast of 7 points.", "The absorption of a small sphere of it in water has no strong, clear peak between 0.5 and 5 eV, but rises to 80 μm² per μm³ by 5 eV. The sphere's plasmon needs ε₁ near −3.5 and a small ε₂.", "The remaining notes are on the crystal's structure and ground state.", "The crystal's relaxation moved far from the starting structure."]}, "run_times": {"this_property": ["r²SCAN single point with independent-particle optics (9 atoms, 648 k-points, 101 bands, k·p interpolation between the k-points): 65 s on 16 vCPUs (Intel Xeon)."]}}